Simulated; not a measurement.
{"formula": "Na2IrF6", "space_group": "P4_2/mnm", "property": "magnetic ordering temperature, exchange couplings and magnons", "method": {"name": "r²SCAN fit to collinear orders' energies, with a classical Monte Carlo", "program": "The DFT code and UppASD 6.0.2", "known_error": "On insulators in our tests, it came within a quarter of the measured ordering temperature for 8 of 17, and was mostly too high."}, "notes": ["These values belong to the calculated collinear order, which may well not be the real one, and another order would have others.", "The couplings are from the energies of collinear orders, with the relaxed crystal held. 10 runs were made, in cells of up to 36 atoms. The k-meshes have 32 to 64 points.", "The model leaves out anisotropy, which can hold a collinear order against a small gain.", "The Curie–Weiss temperature is much rougher than an ordering temperature, and can have the wrong sign where couplings compete.", "A coupling's neighbours are the number of such pairs that an atom of its first site has, on average.", "With the same couplings, quantum spins S would have mean-field and Curie–Weiss temperatures (S + 1)/S times as large as these classical ones.", "The values leave out spin–orbit coupling.", "The remaining notes are on the crystal's structure and ground state.", "The magnetic orders were compared without spin–orbit coupling, which is strong on Ir, and can change which is lowest.", "r²SCAN can choose the wrong magnetic order, or give one to a crystal that really has none."], "caution": "Some of these results are doubtful; see the notes after them.", "structure": {"cell": {"a": 4.983, "c": 10.082}, "sites": [["Na", "4e", 0, 0, 0.3338], ["Ir", "2a", 0, 0, 0], ["F", "4f", 0.2735, 0.2735, 0], ["F", "8j", 0.3155, 0.3155, 0.3549]], "relaxed_in": "r²SCAN", "starting_structure": "a calculated one from the Open Quantum Materials Database"}, "values": {"curie_temperature_K": null, "mean_field_temperature_K": null, "curie_weiss_temperature_K": -0.37, "model_keeps_the_order": false, "magnon_bandwidth_meV": null, "mean_spins_with_what_they_induce_μB": {"Ir": 1.0}, "chief_couplings": [{"pair": "Ir–Ir", "distance_Å": 4.98, "neighbours": 4, "J_meV": -0.01}, {"pair": "Ir–Ir", "distance_Å": 6.15, "neighbours": 8, "J_meV": 0.0}, {"pair": "Ir–Ir", "distance_Å": 7.05, "neighbours": 2, "J_meV": -0.01}]}, "ground_state": {"method": "r²SCAN", "program": "dft", "energy_above_hull_meV_per_atom": 0, "magnetic_order": "ferromagnetic", "kind_of_order_is_decided_in_this_method": false}, "notes_on_the_results": {"notes": ["They are fitted to E = −Σ J e·e over pairs of unit vectors, so a positive J favours parallel spins. There are 3 couplings, out to 7.0 Å, which take in those of longer bonds. The fit has no separate term for one bond within that reach, at 7.05 Å, so its coupling is either missing or taken in by others. The fit misses the energies by 0.00 meV per spin, where those energies span 0.06 meV per spin. One of the orders lies 0.06 meV per spin below the calculated order.", "All of one atom's couplings add up to: Ir −0.10 meV.", "Cooled in UppASD, the model ends in a spiral or canted state, 0.07 meV per spin below this order. In that state the Ir–Ir pairs at 4.98 Å that are parallel in this order have a mean cosine of −0.50, and the Ir–Ir pairs at 7.05 Å that are parallel in this order have a mean cosine of −0.47.", "In a classical Monte Carlo (UppASD) the cooled state orders at 0.05 K, against 0.14 K in mean field. Since that state isn't the collinear order that was calculated, neither of its temperatures is given as a value.", "The remaining notes are on the crystal's structure and ground state.", "The magnetic order is undecided, since the lowest states are too close to rank with confidence.", "Without a U, the gap in r²SCAN of a compound with moments on an open d shell can be several times too narrow."]}, "run_times": {"this_property": ["r²SCAN single point, 2 runs (18 atoms, 64 k-points, spin-polarised): 26 to 40 s each on 4 vCPUs (Intel Xeon).", "r²SCAN single point, 8 runs (36 atoms, spin-polarised): from 12 s to 33 s (both of those: 32 k-points) on 16 vCPUs (Intel Xeon), summing to 2.5 min.", "UppASD, classical Heisenberg Monte Carlo temperature scan with the model's ground state (2 spins and 14 couplings per cell, supercells of some thousands of spins): 37 s on 16 vCPUs (AMD EPYC).", "Together these used 53 vCPU-minutes."]}}